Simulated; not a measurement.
{"formula": "K3PuP2S8", "space_group": "P2_1/c", "property": "altermagnetism and spin splitting", "method": {"name": "r²SCAN+rVV10", "program": "dft", "known_error": "Its classing of a given order agreed with a second analysis for all 137 antiferromagnets in our tests, and r²SCAN overstated the largest splitting by 40% in the one metal that we set against photoemission (Yang et al., arXiv:2405.12575)."}, "notes": ["These values belong to the calculated collinear order, which may well not be the real one, and another order would have others.", "The splittings leave out spin–orbit coupling, and are between each band and the same band of the other spin at its k-point. A mean splitting is over a mesh of 251 k-points that is skewed to keep off the planes where symmetry allows no splitting. Bands are paired in order of energy, which understates a splitting where they cross.", "The remaining notes are on the crystal's structure and ground state.", "A partly filled 5f shell has several states in r²SCAN, and a calculation can end in one that is up to 0.1 eV per atom above the lowest, with another gap and another ranking of the magnetic orders.", "The moments on plutonium are the spins alone, without the orbital moment, which opposes the spin and is usually as large or larger. The real moments on plutonium, and their order, may be quite different, or they may vanish. With five 5f electrons plutonium's real moment is about 1 μB at most, and with six it is zero, so a larger spin here doesn't mean a larger real moment.", "r²SCAN puts the filled 5f levels of plutonium too high and the empty ones too low, so the real gap may be much wider than r²SCAN's.", "With spin–orbit coupling a gap in r²SCAN+rVV10 is usually too narrow, so it needn't be nearer the real one than the gap without.", "r²SCAN+rVV10 can choose the wrong magnetic order, or give one to a crystal that really has none."], "caution": "Some of these results are doubtful; see the notes after them.", "structure": {"cell": {"a": 8.9, "b": 17.02, "c": 9.368, "beta": 88.41}, "sites": [["K", "4e", 0.1066, 0.2084, 0.1363], ["K", "4e", 0.2296, 0.0251, 0.5186], ["K", "4e", 0.3925, 0.7023, 0.8627], ["Pu", "4e", 0.278, 0.5101, 0.4665], ["P", "4e", 0.0267, 0.6005, 0.723], ["P", "4e", 0.4905, 0.1058, 0.2468], ["S", "4e", 0.0387, 0.0192, 0.182], ["S", "4e", 0.0681, 0.6286, 0.9264], ["S", "4e", 0.1721, 0.6562, 0.5853], ["S", "4e", 0.1899, 0.1304, 0.8223], ["S", "4e", 0.2865, 0.6208, 0.2238], ["S", "4e", 0.3645, 0.174, 0.3764], ["S", "4e", 0.4533, 0.5144, 0.7469], ["S", "4e", 0.454, 0.1296, 0.0356]], "relaxed_in": "r²SCAN+rVV10", "starting_structure": "a measured one from the Crystallography Open Database"}, "values": {"is_altermagnet": true, "largest_spin_moment_within_a_sphere_μB": 4.79, "wave_type": "d", "mean_splitting_in_the_top_1_eV_of_filled_states_eV": 0.0, "mean_splitting_in_the_bottom_1_eV_of_empty_states_eV": 0.0, "largest_splitting_in_those_filled_states_eV": 0.003, "is_clearly_below_other_sorts_of_order": false, "best_other_order_less_best_altermagnet_meV_per_magnetic_atom": 0.0}, "ground_state": {"method": "r²SCAN+rVV10", "program": "dft", "energy_above_hull_meV_per_atom": 0, "magnetic_order": "antiferromagnetic", "kind_of_order_is_decided_in_this_method": false}, "notes_on_the_results": {"notes": ["In the calculated order, spins are parallel out to 9.37 Å, and opposed in all of the Pu–Pu pairs at 9.41 Å and in none at 9.50 Å. The real crystal's pattern can be another.", "It is an altermagnet, of d-wave type. No translation or inversion takes one spin's atoms to the other's, but a twofold screw rotation does. So the two spins' bands are split, with a sign that changes across two surfaces through Γ. Of the orders that were searched, the best that isn't an altermagnet lies within 1 meV per Pu of it, which is too close to rank. That compares the best order of each sort on the structure and k-points of the search's rougher runs, and so leaves out what each gains by relaxing. The two oppose about the same shares of the near pairs of spins, so a list of orders by those shares may show them as one. An order that alternates from cell to cell is no altermagnet. For each of the 7 distinct ways to double the cell, the one that is most like this order was also run, with no atom moved from this order's own relaxed structure. The lowest of those, which alternates across the (010) planes, lies within 1 meV per Pu of it, which is too close to rank. The energy that is given for the best other order counts the lowest of the doubled cells too.", "The remaining notes are on the crystal's structure and ground state.", "The magnetic order is undecided, since the lowest states are too close to rank with confidence.", "The ground state's band edges weren't searched for again with spin–orbit coupling, so its gap with that may be too wide."]}, "run_times": {"this_property": ["r²SCAN+rVV10 single point with band energies (56 atoms, 36 k-points, bands at 125 k-points, spin-polarised): 22 min on 16 vCPUs (Intel Xeon).", "r²SCAN+rVV10 single point, 3 runs (spin-polarised): from 17 min (56 atoms, 32 k-points) to 74 min (112 atoms, 16 k-points) on 16 vCPUs (Intel Xeon), summing to 1.8 h.", "r²SCAN+rVV10 single point, 5 runs (112 atoms, 16 k-points, spin-polarised): 4.8 to 12 min each on 32 vCPUs, summing to 39 min.", "Together these used 56 vCPU-hours."]}}